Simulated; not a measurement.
{"formula": "C26H20Eu2N4O18", "space_group": "P-1", "property": "band gap", "method": {"name": "HSE06, without phonons or spin–orbit coupling", "program": "dft", "known_error": "We have no test on trivalent europium, whose empty 4f level may set the gap, and in our tests on three chalcogenides of divalent europium, whose gaps start from 4f levels, HSE06 was 1 to 1.5 eV narrower than the measured gap."}, "notes": ["HSE06 with spin–orbit coupling isn't set up here for magnets.", "Spin–orbit coupling, which is left out, splits a partly filled f shell, and may change this gap markedly.", "Coordinates of k are in the reciprocal axes of the conventional cell.", "The remaining notes are on the crystal's structure and ground state.", "r²SCAN puts Eu's filled 4f levels too high, which narrows the gap of a compound of divalent Eu or closes it, and its volume can be 5% too small. It also binds trivalent Eu too weakly, by about 0.6 eV for each Eu atom beyond its usual error, in our test against measurement.", "r²SCAN+rVV10 can choose the wrong magnetic order, or give one to a crystal that really has none."], "caution": "The crystal's structure or ground state is in some doubt; see the notes after the results.", "structure": {"cell": {"a": 8.325, "b": 9.756, "c": 9.791, "alpha": 101.89, "beta": 108.85, "gamma": 101.69}, "sites": [["N", "2i", 0.1364, 0.3371, 0.0041], ["N", "2i", 0.2658, 0.0579, 0.3401], ["H", "2i", 0.058, 0.1265, 0.0139], ["H", "2i", 0.1422, 0.0218, 0.486], ["H", "2i", 0.2086, 0.5426, 0.9797], ["H", "2i", 0.2143, 0.646, 0.2186], ["H", "2i", 0.2643, 0.6065, 0.6912], ["H", "2i", 0.285, 0.7724, 0.7757], ["H", "2i", 0.3501, 0.8178, 0.0963], ["H", "2i", 0.377, 0.4665, 0.8196], ["H", "2i", 0.3793, 0.2056, 0.7539], ["H", "2i", 0.3832, 0.084, 0.1881], ["Eu", "2i", 0.092, 0.3494, 0.3286], ["C", "2i", 0.0738, 0.7215, 0.4275], ["C", "2i", 0.1346, 0.1952, 0.9695], ["C", "2i", 0.1687, 0.8199, 0.3607], ["C", "2i", 0.1876, 0.9686, 0.4037], ["C", "2i", 0.211, 0.9857, 0.8389], ["C", "2i", 0.2224, 0.1458, 0.8805], ["C", "2i", 0.2224, 0.4338, 0.9517], ["C", "2i", 0.2305, 0.7625, 0.2519], ["C", "2i", 0.3052, 0.8562, 0.1853], ["C", "2i", 0.3117, 0.3884, 0.8627], ["C", "2i", 0.3134, 0.2437, 0.8265], ["C", "2i", 0.3225, 0.0035, 0.2311], ["C", "2i", 0.4881, 0.5086, 0.5763], ["O", "2i", 0.0049, 0.7782, 0.5127], ["O", "2i", 0.0481, 0.3803, 0.0855], ["O", "2i", 0.0731, 0.8983, 0.835], ["O", "2i", 0.0671, 0.5886, 0.3928], ["O", "2i", 0.2237, 0.6677, 0.7576], ["O", "2i", 0.2887, 0.1986, 0.3832], ["O", "2i", 0.3309, 0.485, 0.5701], ["O", "2i", 0.3362, 0.9522, 0.8109], ["O", "2i", 0.3755, 0.4558, 0.307]], "relaxed_in": "r²SCAN+rVV10", "starting_structure": "a measured one from the Crystallography Open Database"}, "values": {"band_gap_eV": 2.81, "gap_type": "direct", "valence_top_at": "zone-boundary point k = (0.5, 0, 0)", "conduction_bottom_at": "zone-boundary point k = (0.5, 0, 0)", "least_direct_gap_eV": 2.81, "band_gap_with_spin_orbit_eV": null}, "ground_state": {"method": "r²SCAN+rVV10", "program": "dft", "energy_above_hull_meV_per_atom": 280, "band_gap_eV": 0.65, "magnetic_order": "ferromagnetic", "kind_of_order_is_decided_in_this_method": false}, "notes_on_the_results": {"notes": ["Both edges belong to the majority spin.", "The conduction bands are as low at the zone-boundary point k = (−0.5, 0.5, 0.5), to within 0.01 eV.", "The remaining notes are on the crystal's structure and ground state.", "Its Eu has a moment of about 6 μB, which marks it as trivalent, or nearly so. The real trivalent ion has no moment in its ground state, since its orbital moment, which is left out here, cancels its spin. r²SCAN+rVV10 also puts its one empty majority-spin 4f level at or just above the Fermi level, which closes any real gap or makes it far too narrow.", "The magnetic order is undecided, since the lowest states are too close to rank with confidence."]}, "run_times": {"this_property": ["HSE06 single point with band energies (70 atoms, 12 k-points, bands at 8 k-points, spin-polarised): 1.7 min on 32 vCPUs (AMD EPYC)."]}}